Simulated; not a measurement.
{"subject": "Diffusion of one Mn adatom at an A step (with a square microfacet) of Ni(111)", "series": ["Adatoms at an A step (with a square microfacet) of Ni(111), in which the adatom changes", "Mn adatoms at an A step (with a square microfacet) of metals' close-packed faces, in which the substrate's metal changes"], "substrate": "The cell has Ni₈₀ and one adatom, in 10.05 × 10.36 Å at 90°, and is 24.1 Å high. It was cut from the fcc crystal (a = 3.554 Å in RPBE), with close-packed rows along x, and its lowest 40 atoms are held. The slab is the vicinal (3 2 2) face, whose straight steps have no kinks and lie only four or five rows apart. In RPBE the slab's moments of over 0.3 μB are all parallel. The clean slab was relaxed in each semilocal method, also from one random shake, which found nothing lower by over 0.02 eV. No other reconstruction was tried, whatever the real face does.", "method": {"RPBE": "Plane-wave PAW in the DFT code, with a cutoff of 420 eV (the middle of a smooth one), 3 × 3 k-points centred on Γ, Gaussian smearing of 0.15 eV extrapolated to zero, and a dipole correction. Spin is collinear, with a free moment. Each site and saddle is converged to 0.03 eV/Å on DFT's own forces, and each saddle's DFT curvature along its path is negative or nearly zero, unless a doubt says otherwise. Forces had an SCF tolerance of 1e-6 eV an atom, which is looser than the default. Each energy had the default, and the program's search for lower electronic states. In a magnetic slab that search keeps the order of the slab's moments.", "r²SCAN+rVV10": "Converged in the same way at its own lattice constant (-2.5%), with a cutoff of 510 eV. RPBE's points didn't give its barriers, so it had a search of its own, from those paths.", "search": "The learned potential PET-OMat-S v1.0.0, corrected to this case's 33 RPBE points, proposed the structures. From 18 unlike places it found 6 sites and traced 4 paths between sites, and 3 exchanges with one surface atom, of which DFT followed the lowest if it came within about 0.6 eV of the hops. Every energy here is DFT's, but which sites a saddle joins, and the stability of each point in other directions, rest on that corrected potential.", "left_out": "The energies have no zero-point or thermal part, and no spin–orbit coupling. The cell is neutral, and the surface has no defects but those named."}, "known_errors": ["Against 5 measured barriers along steps, r²SCAN+rVV10's median error is 35% (0.27 eV), and against 10 measured Ehrlich–Schwoebel barriers it is 0.15 eV (120% of their mean size), with 0.68 eV the worst. PBEsol's are 39% and 136%, and RPBE's 30% and 98%. Always guessing the median measured value would err by 18% and 0.05 eV (44%), so both miss our marks. It was noticed afterwards that one measured descent probably counts from a trap at the step's brink. Counted so, r²SCAN+rVV10's median error falls to 0.10 eV (85%), which still misses. Real steps have kinks, at which descent can be easier. On flat faces, mostly of metals, r²SCAN+rVV10's barriers have a median error of 26% against 87 measurements, which misses our mark of 20%.", "Against 26 measured adsorption energies of metal atoms, nearly all on metals, r²SCAN+rVV10's median error is 26% (0.53 eV; always guessing the measured median gives 15%), and it binds too strongly in 21. That misses our mark of 10%.", "A harder search from other starts, begun on another potential, was made for 7 random cases of this sort (1 slower one had not ended, and may do worse). It changed none of 27 barriers by over 0.03 eV, and 1 more had a value in only one of the searches. Rearranged structures are only met by chance, and it met one over 0.1 eV below the usual search's lowest in none of those cases.", "In 4 random cases at steps, one more layer with a finer k-mesh and more vacuum changed barriers by a mean of 0.02 eV (4% of their mean size) and at most 0.05 eV, and adsorption energies by a mean of 0.01 eV (1% or less of their mean size) and at most 0.01 eV. It changed one case's Ehrlich–Schwoebel barriers by more, from +0.09 to -0.06 eV by a hop, and from -0.07 to -0.16 by exchange. Wider terraces weren't tried. "], "meanings": "An adsorption energy is from the clean slab and the free atom, and is negative where the atom binds. The terrace's hop runs along the step, between the first and second rows behind the edge's own. A barrier for descending counts from the lowest site at the brink, or from the terrace's if the brink has none. An Ehrlich–Schwoebel barrier is the descent's saddle less that of the terrace's hop. In an exchange the adatom takes the place of an atom of the edge, and pushes it out to the step's foot. Exchange on the terrace and along the foot isn't covered, though on some (100) faces it is the terrace's easier move.", "energies_eV": {"barrier for hopping on the terrace": {"RPBE": 0.053, "r²SCAN+rVV10": 0.042}, "barrier for hopping along the step's foot": {"RPBE": 0.249, "r²SCAN+rVV10": 0.234}, "barrier for descending by a hop": {"RPBE": 0.505, "r²SCAN+rVV10": 0.453}, "Ehrlich–Schwoebel barrier, by a hop": {"RPBE": 0.542, "r²SCAN+rVV10": 0.612}, "barrier for descending by exchange": {"RPBE": 0.52, "r²SCAN+rVV10": 0.51}, "Ehrlich–Schwoebel barrier, by exchange": {"RPBE": 0.557, "r²SCAN+rVV10": 0.669}, "energy at the step's foot, from the terrace": {"RPBE": -0.729}, "adsorption energy at the step's foot": {"RPBE": -3.583, "r²SCAN+rVV10": -4.202}}, "rates_per_second": {"about": "At 25, 100, 250 and 400 °C, for crossing one copy of that saddle from the site that its barrier counts from, by transition-state theory with no tunnelling or recrossing. Every method takes RPBE's prefactors, which treat the adatom alone, on a held slab, as a quantum harmonic oscillator. The prefactors haven't been checked against measurements, and an error of 0.1 eV in a barrier changes a rate 49-fold at 25 °C and 5.6-fold at 400 °C.", "hopping on the terrace": {"prefactor": "1.7e12, 1.7e12, 1.7e12, 1.7e12 (from vibrations of 2.3, 2.4 and 5.9 THz at the site, and 3.1 and 6.0 THz across the saddle)", "RPBE": "2.2e11, 3.4e11, 5.4e11, 7.0e11", "r²SCAN+rVV10": "3.4e11, 4.7e11, 6.9e11, 8.5e11"}, "hopping along the step's foot": {"prefactor": "3.3e12, 3.3e12, 3.2e12, 3.2e12 (from vibrations of 2.9, 3.9 and 5.4 THz at the site, and 3.2 and 5.8 THz across the saddle)", "RPBE": "2.0e8, 1.4e9, 1.3e10, 4.4e10", "r²SCAN+rVV10": "3.6e8, 2.2e9, 1.8e10, 5.7e10"}, "descending by a hop": {"prefactor": "1.7e12, 1.7e12, 1.7e12, 1.7e12 (from vibrations of 1.8, 2.4 and 5.9 THz at the site, and 2.8 and 5.5 THz across the saddle)", "RPBE": "4.9e3, 2.6e5, 2.3e7, 2.8e8", "r²SCAN+rVV10": "3.7e4, 1.3e6, 7.3e7, 6.8e8"}, "descending by exchange": {"prefactor": "1.7e12, 1.7e12, 1.7e12, 1.7e12 (assumed to be that for hopping on the terrace, so these rates may be tenfold off or more)", "RPBE": "2.8e3, 1.7e5, 1.7e7, 2.2e8", "r²SCAN+rVV10": "4.2e3, 2.3e5, 2.1e7, 2.7e8"}}, "sites_and_saddles_in_RPBE": {"terrace site": {"nearest_neighbours_A": "1 Ni at 2.41, 2 Ni at 2.42", "distance_beyond_the_edge's_row_A": -2.83, "height_over_the_edge's_row_A": 1.97, "most_displaced_atom_of_the_slab": "Ni, by 0.04 Å", "adatom's_Bader_charge_e": 0.52, "adatom's_Hirshfeld_moment_muB_along_the_top_layer's": 4.39, "change_in_the_work_function_eV": -0.57, "atoms_around_the_adatom_A": "Mn 0.00 0.00 0.00; Ni 0.00 1.06 -2.16; Ni -1.29 -1.10 -1.72; Ni 1.29 -1.10 -1.72; Ni 0.00 -3.14 -1.35; Ni -2.51 1.03 -2.13; Ni 2.51 1.03 -2.13; Ni 0.00 -0.80 -3.87"}, "saddle on the terrace": {"energy_over_the_terrace_site_eV": 0.053, "nearest_neighbours_A": "2 Ni at 2.35, 1 Ni at 2.79", "distance_beyond_the_edge's_row_A": -3.21, "height_over_the_edge's_row_A": 1.97, "most_displaced_atom_of_the_slab": "Ni, by 0.08 Å", "adatom's_Bader_charge_e": 0.52, "adatom's_Hirshfeld_moment_muB_along_the_top_layer's": 4.41, "change_in_the_work_function_eV": -0.57, "adatom's_rough_share_of_the_motion_along_the_path": 0.98, "atoms_around_the_adatom_A": "Mn 0.00 0.00 0.00; Ni -0.61 -1.52 -1.69; Ni 0.70 0.70 -2.13; Ni -1.81 0.65 -2.02; Ni 1.91 -1.43 -1.60; Ni -0.58 2.78 -2.49; Ni -3.10 -1.46 -1.65; Ni 0.67 -3.54 -1.29; Ni 3.20 0.66 -2.07; Ni 0.68 -1.18 -3.80"}, "site at the brink": {"energy_over_the_terrace_site_eV": 0.091, "nearest_neighbours_A": "2 Ni at 2.40, 1 Ni at 2.47", "distance_beyond_the_edge's_row_A": -1.47, "height_over_the_edge's_row_A": 1.98, "most_displaced_atom_of_the_slab": "Ni, by 0.03 Å", "adatom's_Bader_charge_e": 0.5, "adatom's_Hirshfeld_moment_muB_along_the_top_layer's": 4.4, "change_in_the_work_function_eV": -0.58, "atoms_around_the_adatom_A": "Mn 0.00 0.00 0.00; Ni -1.28 0.25 -2.02; Ni 1.28 0.25 -2.02; Ni 0.00 -1.85 -1.63; Ni 0.00 2.35 -2.40; Ni -2.50 -1.83 -1.62; Ni 2.50 -1.83 -1.62; Ni 0.00 0.52 -4.15"}, "saddle of the descent by a hop": {"energy_over_the_terrace_site_eV": 0.595, "nearest_neighbours_A": "2 Ni at 2.36", "distance_beyond_the_edge's_row_A": 0.96, "height_over_the_edge's_row_A": 1.73, "most_displaced_atom_of_the_slab": "Ni, by 0.03 Å", "adatom's_Bader_charge_e": 0.45, "adatom's_Hirshfeld_moment_muB_along_the_top_layer's": 4.57, "change_in_the_work_function_eV": -0.61, "adatom's_rough_share_of_the_motion_along_the_path": 0.97, "atoms_around_the_adatom_A": "Mn 0.00 0.00 0.00; Ni -1.27 0.61 -1.89; Ni 1.28 0.61 -1.89; Ni 0.00 2.68 -2.23; Ni -1.25 -1.33 -3.43; Ni 1.26 -1.33 -3.43; Ni 0.00 0.79 -3.97"}, "saddle of the descent by exchange": {"energy_over_the_terrace_site_eV": 0.61, "nearest_neighbours_A": "1 Ni at 2.34, 1 Ni at 2.40, 1 Ni at 2.46, 1 Ni at 2.71", "distance_beyond_the_edge's_row_A": -0.63, "height_over_the_edge's_row_A": 1.41, "most_displaced_atom_of_the_slab": "Ni, by 1.21 Å, with its neighbours 1 Ni at 2.24, 1 Mn at 2.34, 1 Ni at 2.35, 1 Ni at 2.56 Å", "adatom's_Bader_charge_e": 0.47, "adatom's_Hirshfeld_moment_muB_along_the_top_layer's": 4.16, "change_in_the_work_function_eV": -0.34, "adatom's_rough_share_of_the_motion_along_the_path": 0.3, "atoms_around_the_adatom_A": "Mn 0.00 0.00 0.00; Ni 0.62 -1.97 -1.11; Ni -1.17 1.27 -1.67; Ni 1.36 1.25 -1.63; Ni -2.27 -0.88 -1.19; Ni 2.66 -0.81 -1.17; Ni -1.14 -0.70 -3.28; Ni 1.32 -0.70 -3.23; Ni 0.09 3.32 -2.04; Ni 0.10 1.46 -3.76; Ni -3.65 1.18 -1.62"}, "site at the step's foot": {"energy_over_the_terrace_site_eV": -0.729, "nearest_neighbours_A": "2 Ni at 2.47, 1 Ni at 2.51, 2 Ni at 2.57", "distance_beyond_the_edge's_row_A": 2.28, "height_over_the_edge's_row_A": 0.07, "most_displaced_atom_of_the_slab": "Ni, by 0.03 Å", "adatom's_Bader_charge_e": 0.55, "adatom's_Hirshfeld_moment_muB_along_the_top_layer's": 4.17, "change_in_the_work_function_eV": -0.26, "atoms_around_the_adatom_A": "Mn 0.00 0.00 0.00; Ni -1.28 0.29 -2.09; Ni 1.28 0.29 -2.09; Ni 0.00 -1.84 -1.71; Ni -1.25 2.19 -0.51; Ni 1.25 2.19 -0.50; Ni 0.00 2.42 -2.58; Ni -2.51 -1.83 -1.71; Ni 2.51 -1.83 -1.71"}, "saddle along the step's foot": {"energy_over_the_terrace_site_eV": -0.48, "nearest_neighbours_A": "1 Ni at 2.34, 1 Ni at 2.57, 2 Ni at 2.58", "distance_beyond_the_edge's_row_A": 2.63, "height_over_the_edge's_row_A": 0.02, "most_displaced_atom_of_the_slab": "Ni, by 0.14 Å", "adatom's_Bader_charge_e": 0.57, "adatom's_Hirshfeld_moment_muB_along_the_top_layer's": 4.27, "change_in_the_work_function_eV": -0.3, "adatom's_rough_share_of_the_motion_along_the_path": 0.96, "atoms_around_the_adatom_A": "Mn 0.00 0.00 0.00; Ni 0.00 0.68 -2.24; Ni 0.00 2.51 -0.55; Ni -1.25 -1.47 -1.71; Ni 1.26 -1.47 -1.71; Ni -2.50 0.64 -2.07; Ni 2.51 0.64 -2.07; Ni -2.49 2.55 -0.52; Ni 2.49 2.55 -0.52; Ni 0.00 -3.60 -1.31; Ni -1.26 2.79 -2.61; Ni 1.27 2.79 -2.61; Ni 0.00 -1.17 -3.89"}}, "clean_surface": {"work_function_eV": {"RPBE": 4.68, "r²SCAN+rVV10": 4.78}, "largest_Hirshfeld_moment_of_an_atom_muB": {"RPBE": 0.77, "r²SCAN+rVV10": 0.92}}, "free_atom": {"moment_muB": {"RPBE": 5.0, "r²SCAN+rVV10": 5.0}}, "run_times": ["r²SCAN+rVV10 relaxation of a bulk metal in the DFT code (1 atoms): 9 s on 8 vCPUs (AMD EPYC).", "r²SCAN+rVV10 relaxation of a clean slab (80 atoms): 1,512 s on 16 vCPUs (Intel Xeon 6975P-C).", "RPBE relaxation of a bulk metal in the DFT code (1 atoms): 8 s on 8 vCPUs (AMD EPYC).", "RPBE relaxation of a clean slab, 2 runs (80 atoms): 69 to 337 s each on 16 vCPUs (AMD EPYC).", "search for sites and paths on the learned potential PET-OMat-S v1.0.0 (81 atoms): 130 s on 8 vCPUs (AMD EPYC).", "RPBE single points that steer the search in the DFT code, 6 runs (81 atoms): 117 to 492 s each on 16 vCPUs (AMD EPYC, Intel Xeon).", "search for sites and paths on the learned potential PET-OMat-S v1.0.0, corrected to the DFT points so far, 6 runs (81 atoms): 164 to 338 s each on 8 vCPUs (AMD EPYC, Intel Xeon).", "RPBE points that settle a minimum, and its search for lower states, in the DFT code, 4 runs (81 atoms): 376 to 2,314 s each on 16 vCPUs (AMD EPYC, Intel Xeon).", "RPBE points that settle a saddle, and its search for lower states, in the DFT code, 4 runs (81 atoms): 461 to 643 s each on 16 vCPUs (AMD EPYC, Intel Xeon).", "RPBE single point of a clean slab, with the search for lower states, in the DFT code (80 atoms): 314 s on 16 vCPUs (AMD EPYC).", "RPBE states of a free atom in the DFT code (1 atoms): 13 s on 8 vCPUs (AMD EPYC).", "RPBE single points for the adatom's vibrations in the DFT code, 6 runs (81 atoms): 347 to 775 s each on 16 vCPUs (AMD EPYC, Intel Xeon).", "r²SCAN+rVV10 single point of a clean slab, with the search for lower states, in the DFT code (80 atoms): 855 s on 16 vCPUs (Intel Xeon).", "r²SCAN+rVV10 states of a free atom in the DFT code (1 atoms): 39 s on 8 vCPUs (AMD EPYC).", "r²SCAN+rVV10 points that settle a minimum, and its search for lower states, in the DFT code, 4 runs (81 atoms): 812 to 2,281 s each on 16 vCPUs (AMD EPYC, Intel Xeon).", "r²SCAN+rVV10 points that settle a saddle, and its search for lower states, in the DFT code, 4 runs (81 atoms): 986 to 3,353 s each on 16 vCPUs (AMD EPYC, Intel Xeon).", "r²SCAN+rVV10 single points that steer the search in the DFT code (81 atoms): 1,412 s on 16 vCPUs (AMD EPYC 9755)."]}